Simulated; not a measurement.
{"series": "Layers of NH3*, on the faces of conductors", "what_changes": "the face", "about": "These values are gathered from the members' own records, and the series may have further members that aren't given here. A pair of members is compared in the methods that have both. The methods disagree on it if two put it in opposite orders, each by more than any stated margin, and it's otherwise too close to tell if one is within that margin. Signs are counted likewise. A percentage is null where the mean size is within the margin. Agreement between methods doesn't show that they're right.", "quantities": [{"quantity": "the rise in the mean energy of a copy from a lone one to 5 a nm², with the layer's energy taken as linear between the calculated counts, in eV", "methods_and_checks": ["Plane-wave PAW DFT. rev-vdW-DF2 made the structures and vibrations, from starts that learned potentials proposed, and r²SCAN+rVV10, optB88-vdW and RPBE are single points on those structures. optB88-vdW is close kin to rev-vdW-DF2, so their agreement shows little. RPBE has no dispersion, so it binds large fragments too weakly, to the slab and to each other. A star marks what is adsorbed. Energies are electronic, with no zero-point energy unless they say so. PET-MAD ran with D3 dispersion. Each layer is the lowest that was found with every copy whole and touching the slab, and with no atom of the slab over about 1.8 Å from its site. It has to repeat with the cell, so an order that doesn't fit is missed. Copies may not come within bonding distance, of about 1.25 single bonds, except by metal, Si or B atoms, or as bare P. Nothing here tests a layer against breaking up, or against a compound of the film. Against the 7 densest layers seen in vacuum on Ru and Rh, the mean absolute error was 0.10 of a layer (17% of the mean size) in rev-vdW-DF2, 0.14 (23%) in r²SCAN+rVV10, 0.10 (17%) in optB88-vdW and 0.08 (14%) in RPBE. Ours end where one more molecule binds by under 30 kT, partly at assumed temperatures, and Cl's and Br's were 56% and 31% too dense in rev-vdW-DF2, though slow sticking may limit the measured ones. Against 2 measured falls of binding with coverage on Ru, the mean absolute error was 0.18 eV (41% of the mean size) in rev-vdW-DF2, 0.15 (34%) in r²SCAN+rVV10, 0.18 (40%) in optB88-vdW and 0.07 (16%) in RPBE. So rev-vdW-DF2 met our pass mark (20% in the layers, and 0.2 eV and 50% in the falls). No measured case was of a large ligand, or on Mo or a compound."], "members": [{"member": "Al₃Sc(111)", "rev-vdW-DF2": 0.39, "r²SCAN+rVV10": 0.43, "optB88-vdW": 0.39, "RPBE": 0.43}, {"member": "Al₃Ta(110)", "rev-vdW-DF2": 0.27, "r²SCAN+rVV10": 0.34, "optB88-vdW": 0.27, "RPBE": 0.33}, {"member": "Al₃Ti(110)", "rev-vdW-DF2": 0.27, "r²SCAN+rVV10": 0.35, "optB88-vdW": 0.27, "RPBE": 0.33}, {"member": "C49-TiSi₂(021)", "rev-vdW-DF2": 0.36, "r²SCAN+rVV10": 0.38, "optB88-vdW": 0.37, "RPBE": 0.36}, {"member": "C54-TiSi₂(111)", "note": "It includes a rebuilding of the face, and so isn't only the copies' effect on each other.", "rev-vdW-DF2": 0.42, "r²SCAN+rVV10": 0.46, "optB88-vdW": 0.41, "RPBE": 0.47}, {"member": "C54-TiSi₂(131)", "rev-vdW-DF2": 0.55, "r²SCAN+rVV10": 0.61, "optB88-vdW": 0.55, "RPBE": 0.6}, {"member": "Co(0001)", "rev-vdW-DF2": 0.3, "r²SCAN+rVV10": 0.33, "optB88-vdW": 0.29, "RPBE": 0.32}, {"member": "CoAl(110)", "rev-vdW-DF2": 0.28, "r²SCAN+rVV10": 0.34, "optB88-vdW": 0.27, "RPBE": 0.32}, {"member": "CoSi(100)", "rev-vdW-DF2": 0.3, "r²SCAN+rVV10": 0.32, "optB88-vdW": 0.3, "RPBE": 0.32}, {"member": "CoSi₂(110)", "note": "Its own record lists doubts.", "rev-vdW-DF2": 0.36, "r²SCAN+rVV10": 0.37, "optB88-vdW": 0.37, "RPBE": 0.41}, {"member": "CoSi₂(111)", "rev-vdW-DF2": 0.53, "r²SCAN+rVV10": 0.66, "optB88-vdW": 0.52, "RPBE": 0.55}, {"member": "CsCl-type RuSi(110)", "rev-vdW-DF2": 0.31, "r²SCAN+rVV10": 0.34, "optB88-vdW": 0.31, "RPBE": 0.34}, {"member": "Cu(111)", "rev-vdW-DF2": 0.26, "r²SCAN+rVV10": 0.3, "optB88-vdW": 0.26, "RPBE": 0.27}, {"member": "D0₂₃-ZrAl₃(110)", "rev-vdW-DF2": 0.31, "r²SCAN+rVV10": 0.38, "optB88-vdW": 0.31, "RPBE": 0.37}, {"member": "HfN(100)", "rev-vdW-DF2": 0.02, "r²SCAN+rVV10": 0.02, "optB88-vdW": 0.02, "RPBE": 0.01}, {"member": "HfSi(210)", "rev-vdW-DF2": 0.37, "r²SCAN+rVV10": 0.42, "optB88-vdW": 0.37, "RPBE": 0.42}, {"member": "Ir(100)", "rev-vdW-DF2": 0.44, "r²SCAN+rVV10": 0.46, "optB88-vdW": 0.43, "RPBE": 0.46}, {"member": "Ir(111)", "rev-vdW-DF2": 0.44, "r²SCAN+rVV10": 0.46, "optB88-vdW": 0.44, "RPBE": 0.48}, {"member": "Ir(211)", "rev-vdW-DF2": 0.45, "r²SCAN+rVV10": 0.47, "optB88-vdW": 0.44, "RPBE": 0.48}, {"member": "IrAl(110)", "rev-vdW-DF2": 0.3, "r²SCAN+rVV10": 0.29, "optB88-vdW": 0.34, "RPBE": 0.38}, {"member": "IrSi(011)", "note": "Its own record lists doubts.", "rev-vdW-DF2": 0.48, "r²SCAN+rVV10": 0.58, "optB88-vdW": 0.46, "RPBE": 0.51}, {"member": "MnP-type RhSi(011)", "rev-vdW-DF2": 0.46, "r²SCAN+rVV10": 0.54, "optB88-vdW": 0.45, "RPBE": 0.48}, {"member": "Mo(110)", "rev-vdW-DF2": 0.27, "r²SCAN+rVV10": 0.3, "optB88-vdW": 0.26, "RPBE": 0.3}, {"member": "Mo(111)", "rev-vdW-DF2": 0.2, "r²SCAN+rVV10": 0.24, "optB88-vdW": 0.2, "RPBE": 0.24}, {"member": "Mo(321)", "note": "Its own record lists doubts.", "rev-vdW-DF2": 0.26, "r²SCAN+rVV10": 0.31, "optB88-vdW": 0.26, "RPBE": 0.32}, {"member": "Mo₅Si₃(110)", "rev-vdW-DF2": 0.45, "r²SCAN+rVV10": 0.5, "optB88-vdW": 0.46, "RPBE": 0.46}, {"member": "Ni(111)", "rev-vdW-DF2": 0.32, "r²SCAN+rVV10": 0.31, "optB88-vdW": 0.32, "RPBE": 0.34}, {"member": "NiAl(100)", "rev-vdW-DF2": 0.24, "r²SCAN+rVV10": 0.27, "optB88-vdW": 0.24, "RPBE": 0.3}, {"member": "NiAl(110)", "rev-vdW-DF2": 0.31, "r²SCAN+rVV10": 0.36, "optB88-vdW": 0.31, "RPBE": 0.36}, {"member": "NiSi(010)", "rev-vdW-DF2": 0.38, "r²SCAN+rVV10": 0.43, "optB88-vdW": 0.37, "RPBE": 0.4}, {"member": "NiSi(111)", "rev-vdW-DF2": 0.67, "r²SCAN+rVV10": 0.8, "optB88-vdW": 0.65, "RPBE": 0.71}, {"member": "NiSi₂(111)", "rev-vdW-DF2": 0.41, "r²SCAN+rVV10": 0.51, "optB88-vdW": 0.41, "RPBE": 0.45}, {"member": "Ni₂Al₃(10-11)", "rev-vdW-DF2": 0.28, "r²SCAN+rVV10": 0.32, "optB88-vdW": 0.27, "RPBE": 0.34}, {"member": "Pt(111)", "rev-vdW-DF2": 0.51, "r²SCAN+rVV10": 0.53, "optB88-vdW": 0.5, "RPBE": 0.53}, {"member": "PtSi(011)", "rev-vdW-DF2": 0.57, "r²SCAN+rVV10": 0.66, "optB88-vdW": 0.59, "RPBE": 0.64}, {"member": "Rh(100)", "rev-vdW-DF2": 0.33, "r²SCAN+rVV10": 0.34, "optB88-vdW": 0.33, "RPBE": 0.35}, {"member": "Rh(111)", "rev-vdW-DF2": 0.36, "r²SCAN+rVV10": 0.36, "optB88-vdW": 0.36, "RPBE": 0.39}, {"member": "Rh(211)", "rev-vdW-DF2": 0.31, "r²SCAN+rVV10": 0.32, "optB88-vdW": 0.31, "RPBE": 0.35}, {"member": "RhAl(110)", "rev-vdW-DF2": 0.25, "r²SCAN+rVV10": 0.24, "optB88-vdW": 0.28, "RPBE": 0.3}, {"member": "Ru(0001)", "rev-vdW-DF2": 0.33, "r²SCAN+rVV10": 0.35, "optB88-vdW": 0.32, "RPBE": 0.36}, {"member": "Ru(10-11)", "rev-vdW-DF2": 0.34, "r²SCAN+rVV10": 0.35, "optB88-vdW": 0.34, "RPBE": 0.38}, {"member": "Ru(10-15)", "note": "Its own record lists doubts.", "rev-vdW-DF2": 0.36, "r²SCAN+rVV10": 0.39, "optB88-vdW": 0.36, "RPBE": 0.39}, {"member": "RuAl(100)", "note": "Its own record lists doubts.", "rev-vdW-DF2": 0.14, "r²SCAN+rVV10": 0.22, "optB88-vdW": 0.13, "RPBE": 0.19}, {"member": "RuAl(110)", "rev-vdW-DF2": 0.3, "r²SCAN+rVV10": 0.32, "optB88-vdW": 0.29, "RPBE": 0.33}, {"member": "ScSi(010)", "rev-vdW-DF2": 0.05, "r²SCAN+rVV10": 0.08, "optB88-vdW": 0.04, "RPBE": 0.07}, {"member": "TaSi₂(10-12)", "rev-vdW-DF2": 0.41, "r²SCAN+rVV10": 0.47, "optB88-vdW": 0.41, "RPBE": 0.45}, {"member": "TiN(100)", "rev-vdW-DF2": 0.08, "r²SCAN+rVV10": 0.08, "optB88-vdW": 0.08, "RPBE": 0.12}, {"member": "TiSi(210)", "rev-vdW-DF2": 0.35, "r²SCAN+rVV10": 0.39, "optB88-vdW": 0.35, "RPBE": 0.4}, {"member": "Ti₅Si₃(0001)", "note": "Its own record lists doubts.", "rev-vdW-DF2": 0.3, "r²SCAN+rVV10": 0.34, "optB88-vdW": 0.29, "RPBE": 0.32}, {"member": "W(110)", "note": "Its own record lists doubts.", "rev-vdW-DF2": 0.3, "r²SCAN+rVV10": 0.34, "optB88-vdW": 0.3, "RPBE": 0.35}, {"member": "ZrSi₂(021)", "rev-vdW-DF2": 0.32, "r²SCAN+rVV10": 0.35, "optB88-vdW": 0.32, "RPBE": 0.38}, {"member": "tetragonal MoSi₂(110)", "note": "Its own record lists doubts.", "rev-vdW-DF2": 0.29, "r²SCAN+rVV10": 0.33, "optB88-vdW": 0.28, "RPBE": 0.31}, {"member": "β-Mo₂N(001)", "rev-vdW-DF2": 0.21, "r²SCAN+rVV10": 0.23, "optB88-vdW": 0.21, "RPBE": 0.21}, {"member": "γ-TiAl(110)", "note": "Its own record lists doubts.", "rev-vdW-DF2": 0.31, "r²SCAN+rVV10": 0.38, "optB88-vdW": 0.31, "RPBE": 0.37}, {"member": "δ-Ni₂Si(100)", "note": "Its own record lists doubts.", "rev-vdW-DF2": 0.44, "r²SCAN+rVV10": 0.47, "optB88-vdW": 0.44, "RPBE": 0.48}, {"member": "ε-TaN(10-11)", "note": "Its own record lists doubts.", "rev-vdW-DF2": 0.53, "r²SCAN+rVV10": 0.58, "optB88-vdW": 0.54, "RPBE": 0.58}, {"member": "η₂-CuAl(001)", "rev-vdW-DF2": 0.33, "r²SCAN+rVV10": 0.38, "optB88-vdW": 0.32, "RPBE": 0.37}, {"member": "θ-CuAl₂(001)", "note": "Its own record lists doubts.", "rev-vdW-DF2": 0.21, "r²SCAN+rVV10": 0.27, "optB88-vdW": 0.21, "RPBE": 0.27}, {"member": "θ-CuAl₂(101)", "rev-vdW-DF2": 0.26, "r²SCAN+rVV10": 0.34, "optB88-vdW": 0.25, "RPBE": 0.32}], "agreement": {"margin": 0.03, "all methods but RPBE": {"on_each_member's_sign": {"agree": 58, "disagree": 0, "too_close_to_tell": 1}, "on_each_pair's_order": {"agree": 1219, "disagree": 11, "too_close_to_tell": 481}}, "all methods": {"on_each_member's_sign": {"agree": 58, "disagree": 0, "too_close_to_tell": 1}, "on_each_pair's_order": {"agree": 1194, "disagree": 13, "too_close_to_tell": 504}}, "r²SCAN+rVV10 against rev-vdW-DF2": {"on_each_member's_sign": {"agree": 58, "disagree": 0, "too_close_to_tell": 1}, "on_each_pair's_order": {"agree": 1245, "disagree": 3, "too_close_to_tell": 463}, "mean_difference": 0.0417, "mean_absolute_difference_as_percent_of_the_mean_size": 12.7, "mean_absolute_difference_in_changes_between_members_as_percent_of_their_mean_size": 26.5}, "optB88-vdW against rev-vdW-DF2": {"on_each_member's_sign": {"agree": 58, "disagree": 0, "too_close_to_tell": 1}, "on_each_pair's_order": {"agree": 1343, "disagree": 0, "too_close_to_tell": 368}, "mean_difference": -0.00169, "mean_absolute_difference_as_percent_of_the_mean_size": 1.8, "mean_absolute_difference_in_changes_between_members_as_percent_of_their_mean_size": 7.2}, "RPBE against rev-vdW-DF2": {"on_each_member's_sign": {"agree": 58, "disagree": 0, "too_close_to_tell": 1}, "on_each_pair's_order": {"agree": 1274, "disagree": 0, "too_close_to_tell": 437}, "mean_difference": 0.0376, "mean_absolute_difference_as_percent_of_the_mean_size": 11.3, "mean_absolute_difference_in_changes_between_members_as_percent_of_their_mean_size": 16.0}}}]}